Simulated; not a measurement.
{"formula": "MgS", "space_group": "F-43m", "property": "the gap and the moments in a hybrid functional", "method": {"name": "a hybrid functional, starting from the crystal as relaxed in r²SCAN", "program": "dft", "settings": {"hybrid": "B3LYP"}, "run_in": "B3LYP", "as_run": ["The DFT code calculated the crystal as relaxed in r²SCAN, with no atom moved, in B3LYP, which has 20% exact exchange at every range, with parameters fitted to molecules."], "in_general": "Bands and any moments are made self-consistent in the hybrid from the ground state's magnetic order, with atoms held and without spin–orbit coupling. The less a crystal screens, the more exact exchange it needs. In our tests against 125 nonmagnetic solids' measured gaps, HSE06 was mostly nearer where PBE0 gave under 5 eV, which averaged 0.5 too wide. PBE0 was nearer above. Beyond 6.5 eV both fell short. The DFT code gives the levels and the moments, and our own scripts find the band edges among them."}, "notes": ["The DFT code calculated the crystal as relaxed in r²SCAN, with no atom moved, in B3LYP, which has 20% exact exchange at every range, with parameters fitted to molecules."], "structure": {"cell": {"a": 5.663}, "sites": [["Mg", "4a", 0, 0, 0], ["S", "4c", 0.25, 0.25, 0.25]], "relaxed_in": "r²SCAN", "starting_structure": "a calculated one from the Open Quantum Materials Database"}, "values": {"band_gap_by_B3LYP_in_eV": 4.99}, "notes_on_the_results": {"notes": ["Band gap (B3LYP): 4.99 eV, direct, at Γ. r²SCAN's own gap is 4.14 eV, and direct."]}, "run_times": {"this_calculation": ["B3LYP single point with band energies (2 atoms, 5×5×5 k-mesh, bands at 3 k-points): 4 s on 16 vCPUs (AMD EPYC)."]}}